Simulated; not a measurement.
{"material": "AlN with Mg on 8.33% of the cation sites and Si on 8.33% of the cation sites, as a (0001) film at +3% biaxial strain", "series": ["AlN with 4 Mg on cation sites and 4 X on cation sites, in a cell of 48 formula units, as a film at +3% strain: the element X changes", "AlN with 4 Mg on cation sites and 4 Si on cation sites, in a cell of 48 formula units, as a film: the strain changes", "AlN with 4 X on cation sites and 4 Si on cation sites, in a cell of 48 formula units, as a film at +3% strain: the element X changes", "AlN with n Mg on cation sites and n Si on cation sites, in a cell of 48 formula units, as a film at +3% strain: the number n changes"], "method": "Plane-wave PAW DFT in our DFT code, with static nuclei, in a neutral periodic cell of 48 formula units, Al40Mg4Si4N48. Structures were searched with the learned potential PET-MAD, which also proposed the steps, and relaxed on r²SCAN+rVV10's forces at the k-point (¼, ¼, ¼). Values in r²SCAN, PBEsol and LDA are each relaxed again in that functional, on its own lattice, and HSE06's are single points on the r²SCAN+rVV10 structures. Energies, gaps and charges are taken on four k-points that include Γ, after a search for lower electronic states, which also tries spin in the main method, and in the others if the gap is narrow. A gap is between the last filled and the first empty level there, a defect's included. The smooth cutoff is centred at 570 eV, or 510 eV in HSE06. The film is a bulk cell with no surfaces, whose plane is held at this strain from the same composition's stress-free wurtzite phase (positive is tensile). Its height is free. The cations are in one fixed quasi-random arrangement. Coordinations are Hoppe's effective ones, with their weighted bond lengths. The layered structure is the wurtzite's own cell, relaxed with each column's mean buckling held at zero, so it needn't be a minimum. Two cells' levels are lined up by the mean electrostatic potential at their N atoms. There is no vibrational, surface or interface energy.", "known_errors": ["The checks against measurements give mean differences, for r²SCAN+rVV10 unless another method is named. Our marks were set beforehand. A value's is in brackets, and changes between compositions or stresses have to be within 50% of their size, with 80% going the right way.", "The lattice constant a, against AlScN and GaScN films: 0.8% off on 13 values (mark 1%); the changes are 31% off; 9 of 9 go the right way. This met our marks.", "The ratio c/a, against AlScN, AlBN, GaScN and ZnMgO films: 0.9% off on 20 values (mark 1.5%); the changes are 33% off; 12 of 12 go the right way. This met our marks.", "The HSE06 gap, against AlScN, AlBN, AlYN and ZnMgO films: 12% off on 13 values (mark 10%); the changes are 39% off; 7 of 8 go the right way. This missed our marks.", "The dopant's share past which rock salt is lower than wurtzite, against where it first appears in films: 33% off on 4 values (mark 25%). This missed our marks. It's 49% against 35 to 40% in AlScN, 37% against 58% in ZnMgO, and 19% against 30% in AlCrN.", "Other dopants weren't checked, nor the effects of vacancies or strain.", "VASP's r²SCAN+rVV10 differs by 1% on 7 energies (of 339 meV per formula unit on average).", "In undoped crystals, on 33 energies (of 350 meV per formula unit on average), the differences from the RPA are 3% for r²SCAN+rVV10, 5% for r²SCAN, 9% for PBEsol, 6% for LDA and 4% for HSE06.", "A doped cell's stress-free phases are searched twice, the second time harder. So a lower form may remain.", "Another quasi-random arrangement of the dopants changed 36 energies between phases by 5% on average, and 27 meV per formula unit at most."], "energy_over_the_wurtzite_phase_meV_per_formula_unit": {"layered hexagonal (held flat)": {"r²SCAN+rVV10": 209.2, "r²SCAN": 218.3, "PBEsol": 178.3, "LDA": 175.2, "HSE06": 208.4, "methods_agree_on_the_sign": "yes"}}, "lowest_of_these": {"r²SCAN+rVV10": "wurtzite", "r²SCAN": "wurtzite", "PBEsol": "wurtzite", "LDA": "wurtzite", "HSE06": "wurtzite"}, "changes": {"from": "AlN with Mg on 8.33% of the cation sites and Si on 8.33% of the cation sites, as a (0001) film at 0% biaxial strain", "the layered hexagonal (held flat) phase's energy over the wurtzite phase's, in meV per formula unit": {"r²SCAN+rVV10": -211.4, "r²SCAN": -208.2, "PBEsol": -204.1, "LDA": -212.5, "HSE06": -209.3, "methods_agree_on_the_sign": "yes"}, "the wurtzite phase's gap, in eV": {"r²SCAN+rVV10": -0.51, "r²SCAN": -0.5, "PBEsol": -0.48, "LDA": -0.49, "HSE06": -0.52, "methods_agree_on_the_sign": "yes"}, "the wurtzite phase's last filled and first empty levels, in eV": {"HSE06": [0.24, -0.29]}}, "phases": {"wurtzite": {"search": "PET-MAD relaxed 17 starts, of which 17 kept this phase, and r²SCAN+rVV10 refined 1.", "r²SCAN+rVV10": {"a_A": 3.202, "c_A": 4.886, "c_over_a": 1.526, "mean_u": 0.3904, "least_and_most_buckling_of_a_column_A": [0.42, 0.62], "volume_per_cation_site_A3": 21.7, "by_element": {"Al": {"coordination": 3.9, "bond_A": 1.912, "bader_charge_e": 2.5}, "Mg": {"coordination": 4.0, "bond_A": 2.061, "bader_charge_e": 1.7}, "Si": {"coordination": 3.9, "bond_A": 1.799, "bader_charge_e": 3.12}, "N": {"coordination": 3.8, "bond_A": 1.906, "bader_charge_e": -2.48}}, "mean_stress_in_the_plane_GPa": 12.2}, "r²SCAN": {"a_A": 3.206, "c_A": 4.896}, "PBEsol": {"a_A": 3.212, "c_A": 4.888}, "LDA": {"a_A": 3.187, "c_A": 4.848}, "gap_eV": {"r²SCAN+rVV10": 3.67, "r²SCAN": 3.69, "PBEsol": 2.99, "LDA": 3.23, "HSE06": 4.44}}, "layered hexagonal (held flat)": {"r²SCAN+rVV10": {"a_A": 3.202, "c_A": 4.251, "c_over_a": 1.327, "mean_u": 0.5, "least_and_most_buckling_of_a_column_A": [0.0, 0.0], "volume_per_cation_site_A3": 18.88, "by_element": {"Al": {"coordination": 4.2, "bond_A": 1.894, "bader_charge_e": 2.53}, "Mg": {"coordination": 4.4, "bond_A": 2.004, "bader_charge_e": 1.7}, "Si": {"coordination": 4.2, "bond_A": 1.803, "bader_charge_e": 3.17}, "N": {"coordination": 4.1, "bond_A": 1.89, "bader_charge_e": -2.51}}, "mean_stress_in_the_plane_GPa": -14.4}, "r²SCAN": {"a_A": 3.206, "c_A": 4.259}, "PBEsol": {"a_A": 3.212, "c_A": 4.258}, "LDA": {"a_A": 3.187, "c_A": 4.215}, "gap_eV": {"r²SCAN+rVV10": 3.75, "r²SCAN": 3.76, "PBEsol": 3.07, "LDA": 3.21, "HSE06": 4.47}, "last_filled_and_first_empty_levels'_shifts_from_the_wurtzite_phase_eV": {"HSE06": [0.81, 0.84]}}}, "r²SCAN+rVV10_structure_of_the_wurtzite_phase": {"cell_A": [[9.607, 0.0, 0.0], [0.0, 11.094, 0.0], [0.0, 0.0, 9.772]], "fractional_positions": {"Al": "0.9995 0.9981 0.9996; 0.1674 0.2493 0.9978; 0.0016 0.1678 0.2493; 0.1651 0.4145 0.2492; 0.0007 0.9991 0.5009; 0.1689 0.2492 0.5023; 0.9989 0.1673 0.7509; 0.1660 0.4152 0.7480; 0.9997 0.4988 0.9963; 0.1708 0.7484 0.9980; 0.9982 0.6638 0.2504; 0.1674 0.9178 0.2509; 0.0015 0.5025 0.5026; 0.1581 0.7524 0.5025; 0.9996 0.6682 0.7519; 0.1652 0.9174 0.7528; 0.3337 0.9973 0.9969; 0.5009 0.2530 0.0000; 0.3333 0.1678 0.2501; 0.4976 0.4166 0.2458; 0.4962 0.2479 0.5029; 0.3349 0.1625 0.7518; 0.3330 0.5025 0.9997; 0.4976 0.7453 0.9958; 0.5037 0.9217 0.2510; 0.5060 0.7523 0.5006; 0.4993 0.9149 0.7535; 0.8318 0.2542 0.9966; 0.6638 0.1678 0.2514; 0.6663 0.9990 0.5020; 0.8332 0.2474 0.5008; 0.6652 0.1679 0.7512; 0.8339 0.4184 0.7490; 0.6677 0.5010 0.9958; 0.8328 0.7496 0.9970; 0.8298 0.9211 0.2529; 0.6659 0.5013 0.5012; 0.8359 0.7524 0.5018; 0.6700 0.6681 0.7490; 0.8359 0.9166 0.7516", "Mg": "0.3329 0.9993 0.4991; 0.5004 0.4158 0.7484; 0.3329 0.6686 0.7450; 0.6675 0.0010 0.9933", "Si": "0.3334 0.6607 0.2528; 0.3306 0.4969 0.5020; 0.8358 0.4171 0.2534; 0.6694 0.6642 0.2541", "N": "0.9982 0.0004 0.1952; 0.1657 0.2522 0.1931; 0.0003 0.1689 0.4430; 0.1726 0.4229 0.4428; 0.9998 0.0033 0.6953; 0.1653 0.2492 0.6965; 0.9983 0.1679 0.9475; 0.1675 0.4176 0.9456; 0.9900 0.4941 0.1973; 0.1783 0.7404 0.1997; 0.9971 0.6640 0.4416; 0.1543 0.9096 0.4392; 0.0003 0.4999 0.6946; 0.1532 0.7559 0.6921; 0.0011 0.6645 0.9512; 0.1648 0.9146 0.9510; 0.3340 0.9992 0.1962; 0.5001 0.2528 0.1969; 0.3315 0.1791 0.4397; 0.4908 0.4252 0.4438; 0.3317 0.9973 0.7096; 0.4988 0.2386 0.6921; 0.3339 0.1677 0.9488; 0.4993 0.4215 0.9637; 0.3294 0.5077 0.1992; 0.5019 0.7309 0.2015; 0.3331 0.6558 0.4374; 0.5111 0.9092 0.4397; 0.3211 0.4945 0.6751; 0.5140 0.7530 0.6885; 0.3327 0.6641 0.9544; 0.4903 0.9062 0.9481; 0.6682 0.0035 0.2043; 0.8323 0.2647 0.1972; 0.6666 0.1696 0.4452; 0.8341 0.4171 0.4340; 0.6689 0.0003 0.6991; 0.8344 0.2530 0.6931; 0.6674 0.1817 0.9433; 0.8343 0.4200 0.9439; 0.6795 0.5047 0.2016; 0.8213 0.7441 0.1978; 0.6699 0.6646 0.4330; 0.8341 0.9165 0.4467; 0.6796 0.5064 0.6886; 0.8350 0.7497 0.6941; 0.6675 0.6655 0.9455; 0.8460 0.9087 0.9431"}}, "run_times": ["one phase's search with PET-MAD, and its r²SCAN+rVV10 relaxations in our DFT code, 2 runs (96 atoms): 131 to 219 s each on 8 vCPUs (AMD EPYC).", "one phase's r²SCAN+rVV10 relaxations in our DFT code as a clamped film, with starts and steps from PET-MAD (96 atoms): 250 s on 8 vCPUs (Intel Xeon).", "one route's r²SCAN+rVV10 relaxations and elastic bands in our DFT code, with starts and steps from PET-MAD (96 atoms): 466 s on 8 vCPUs (AMD EPYC 9755).", "r²SCAN+rVV10 single points in our DFT code, with a search for lower electronic states and Bader charges (96 atoms): 246 s on 8 vCPUs (AMD EPYC 9755).", "the phases, bands and saddle relaxed again in r²SCAN, in our DFT code, with steps from PET-MAD (96 atoms): 337 s on 8 vCPUs (AMD EPYC 9755).", "r²SCAN single points in our DFT code, with a search for lower electronic states (96 atoms): 109 s on 8 vCPUs (AMD EPYC 9755).", "the phases, bands and saddle relaxed again in PBEsol, in our DFT code, with steps from PET-MAD (96 atoms): 302 s on 8 vCPUs (AMD EPYC 9755).", "PBEsol single points in our DFT code, with a search for lower electronic states (96 atoms): 50 s on 8 vCPUs (AMD EPYC 9755).", "the phases, bands and saddle relaxed again in LDA, in our DFT code, with steps from PET-MAD (96 atoms): 317 s on 8 vCPUs (AMD EPYC 9755).", "LDA single points in our DFT code, with a search for lower electronic states (96 atoms): 39 s on 8 vCPUs (AMD EPYC 9755).", "HSE06 single points in our DFT code, with a search for lower electronic states (96 atoms): 23 s on one H100."]}